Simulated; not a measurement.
{"series": "Core levels after adsorption of Pt(MeCp)Me3 on bare oxides", "what_changes": "the oxide", "about": "These values are gathered from the members' own records, and the series may have further members that aren't given here. A pair of members is compared in the methods that have both. The methods disagree on it if two put it in opposite orders, each by more than any stated margin, and it's otherwise too close to tell if one is within that margin. Signs are counted likewise. A percentage is null where the mean size is within the margin. Agreement between methods doesn't show that they're right.", "quantities": [{"quantity": "Pt 4f7/2 binding energy from the clean face's vacuum level, in eV", "methods_and_checks": ["Plane-wave PAW DFT in VASP 6.6.1, as the difference of total energies with and without a core hole, corrected on a surface for the hole's periodic images. Each functional takes the same structure, which r²SCAN+rVV10 in our DFT code relaxed, mostly from a learned potential's proposal. Each element's binding energies are tied to one measured line, so the functionals' agreement on their size shows little, and it's their changes between members that test them. The runs have a frozen core, and on our test molecules r²SCAN's 2p shifts of Al, Si, P and S were on average 6 to 7% larger than all-electron PySCF's, by up to 0.6 eV, and some metals' were off by as large a share or more. A small shift whose initial- and final-state parts nearly cancel can be off by a larger one. A member with unlike atoms of an element gives the sort that its note names. Unless the quantity names an element, that atom can be of another element from one member to the next, as the one that binds comes first. Outside metals each face has its own zero, its vacuum level, so a change of binding energy between faces includes that of their potentials, and spectra wouldn't show it as it stands. Members can differ in their site and coverage, and their own records have the known errors."], "members": [{"member": "bare α-Al₂O₃(0001)", "note": "4f7/2 of Pt in Pt(MeCp)Me3, bonded to 8 C; its sort is unchecked against measurements", "r²SCAN": 79.15, "HSE06": 79.15, "PBEsol": 78.81}, {"member": "bare monoclinic HfO₂(-111)", "note": "4f7/2 of Pt in Pt(MeCp)Me3, bonded to 8 C; its sort is unchecked against measurements", "r²SCAN": 79.06, "HSE06": 79.08, "PBEsol": 78.71}], "agreement": {"margin": 0.1, "all methods": {"on_each_member's_sign": {"agree": 2, "disagree": 0}, "on_each_pair's_order": {"agree": 0, "disagree": 0, "too_close_to_tell": 1}}, "HSE06 against r²SCAN": {"on_each_member's_sign": {"agree": 2, "disagree": 0}, "on_each_pair's_order": {"agree": 0, "disagree": 0, "too_close_to_tell": 1}, "mean_difference": 0.01, "mean_absolute_difference_as_percent_of_the_mean_size": 0.0, "mean_absolute_difference_in_changes_between_members_as_percent_of_their_mean_size": null}, "PBEsol against r²SCAN": {"on_each_member's_sign": {"agree": 2, "disagree": 0}, "on_each_pair's_order": {"agree": 0, "disagree": 0, "too_close_to_tell": 1}, "mean_difference": -0.345, "mean_absolute_difference_as_percent_of_the_mean_size": 0.4, "mean_absolute_difference_in_changes_between_members_as_percent_of_their_mean_size": null}}}, {"quantity": "shift from free Pt(MeCp)Me3's Pt bonded to 8 C, in eV", "methods_and_checks": ["Plane-wave PAW DFT in VASP 6.6.1, as the difference of total energies with and without a core hole, corrected on a surface for the hole's periodic images. Each functional takes the same structure, which r²SCAN+rVV10 in our DFT code relaxed, mostly from a learned potential's proposal. Each element's binding energies are tied to one measured line, so the functionals' agreement on their size shows little, and it's their changes between members that test them. The runs have a frozen core, and on our test molecules r²SCAN's 2p shifts of Al, Si, P and S were on average 6 to 7% larger than all-electron PySCF's, by up to 0.6 eV, and some metals' were off by as large a share or more. A small shift whose initial- and final-state parts nearly cancel can be off by a larger one. A member with unlike atoms of an element gives the sort that its note names. Unless the quantity names an element, that atom can be of another element from one member to the next, as the one that binds comes first. Outside metals each face has its own zero, its vacuum level, so a change of binding energy between faces includes that of their potentials, and spectra wouldn't show it as it stands. Members can differ in their site and coverage, and their own records have the known errors."], "members": [{"member": "bare α-Al₂O₃(0001)", "note": "4f7/2 of Pt in Pt(MeCp)Me3, bonded to 8 C; counted from free Pt(MeCp)Me3's Pt bonded to 8 C; its sort is unchecked against measurements", "r²SCAN": 0.16, "HSE06": 0.16, "PBEsol": 0.11}, {"member": "bare monoclinic HfO₂(-111)", "note": "4f7/2 of Pt in Pt(MeCp)Me3, bonded to 8 C; counted from free Pt(MeCp)Me3's Pt bonded to 8 C; its sort is unchecked against measurements", "r²SCAN": 0.07, "HSE06": 0.08, "PBEsol": 0.0}], "agreement": {"margin": 0.1, "all methods": {"on_each_member's_sign": {"agree": 1, "disagree": 0, "too_close_to_tell": 1}, "on_each_pair's_order": {"agree": 0, "disagree": 0, "too_close_to_tell": 1}}, "HSE06 against r²SCAN": {"on_each_member's_sign": {"agree": 1, "disagree": 0, "too_close_to_tell": 1}, "on_each_pair's_order": {"agree": 0, "disagree": 0, "too_close_to_tell": 1}, "mean_difference": 0.005, "mean_absolute_difference_as_percent_of_the_mean_size": 4.3, "mean_absolute_difference_in_changes_between_members_as_percent_of_their_mean_size": null}, "PBEsol against r²SCAN": {"on_each_member's_sign": {"agree": 1, "disagree": 0, "too_close_to_tell": 1}, "on_each_pair's_order": {"agree": 0, "disagree": 0, "too_close_to_tell": 1}, "mean_difference": -0.06, "mean_absolute_difference_as_percent_of_the_mean_size": 52.2, "mean_absolute_difference_in_changes_between_members_as_percent_of_their_mean_size": null}}}, {"quantity": "C 1s binding energy from the clean face's vacuum level, in eV", "methods_and_checks": ["Plane-wave PAW DFT in VASP 6.6.1, as the difference of total energies with and without a core hole, corrected on a surface for the hole's periodic images. Each functional takes the same structure, which r²SCAN+rVV10 in our DFT code relaxed, mostly from a learned potential's proposal. Each element's binding energies are tied to one measured line, so the functionals' agreement on their size shows little, and it's their changes between members that test them. The runs have a frozen core, and on our test molecules r²SCAN's 2p shifts of Al, Si, P and S were on average 6 to 7% larger than all-electron PySCF's, by up to 0.6 eV, and some metals' were off by as large a share or more. A small shift whose initial- and final-state parts nearly cancel can be off by a larger one. A member with unlike atoms of an element gives the sort that its note names. Unless the quantity names an element, that atom can be of another element from one member to the next, as the one that binds comes first. Outside metals each face has its own zero, its vacuum level, so a change of binding energy between faces includes that of their potentials, and spectra wouldn't show it as it stands. Members can differ in their site and coverage, and their own records have the known errors."], "members": [{"member": "bare α-Al₂O₃(0001)", "note": "1s of C in Pt(MeCp)Me3, bonded to H, 2 C and Pt, and to Al of the surface; its sort is unchecked against measurements", "r²SCAN": 290.11, "HSE06": 290.19, "PBEsol": 290.21}, {"member": "bare monoclinic HfO₂(-111)", "note": "1s of C in Pt(MeCp)Me3, bonded to 3 H and Pt, and to Hf of the surface; its sort is unchecked against measurements", "r²SCAN": 289.45, "HSE06": 289.48, "PBEsol": 289.48}]}, {"quantity": "shift from free Pt(MeCp)Me3's C bonded to H, 2 C and Pt, in eV", "methods_and_checks": ["Plane-wave PAW DFT in VASP 6.6.1, as the difference of total energies with and without a core hole, corrected on a surface for the hole's periodic images. Each functional takes the same structure, which r²SCAN+rVV10 in our DFT code relaxed, mostly from a learned potential's proposal. Each element's binding energies are tied to one measured line, so the functionals' agreement on their size shows little, and it's their changes between members that test them. The runs have a frozen core, and on our test molecules r²SCAN's 2p shifts of Al, Si, P and S were on average 6 to 7% larger than all-electron PySCF's, by up to 0.6 eV, and some metals' were off by as large a share or more. A small shift whose initial- and final-state parts nearly cancel can be off by a larger one. A member with unlike atoms of an element gives the sort that its note names. Unless the quantity names an element, that atom can be of another element from one member to the next, as the one that binds comes first. Outside metals each face has its own zero, its vacuum level, so a change of binding energy between faces includes that of their potentials, and spectra wouldn't show it as it stands. Members can differ in their site and coverage, and their own records have the known errors."], "members": [{"member": "bare α-Al₂O₃(0001)", "note": "1s of C in Pt(MeCp)Me3, bonded to H, 2 C and Pt, and to Al of the surface; counted from free Pt(MeCp)Me3's C bonded to H, 2 C and Pt (the one at 289.97 eV in r²SCAN, 1.43, 1.43 and 2.33 Å from its heavy neighbours); its sort is unchecked against measurements", "r²SCAN": 0.14, "HSE06": 0.13, "PBEsol": 0.11}, {"member": "bare monoclinic HfO₂(-111)", "note": "1s of C in Pt(MeCp)Me3, bonded to H, 2 C and Pt; counted from free Pt(MeCp)Me3's C bonded to H, 2 C and Pt (the one at 290.01 eV in r²SCAN, 1.42, 1.43 and 2.33 Å from its heavy neighbours); its sort is unchecked against measurements. Of its like atoms that share a line, only the one with the hole gives the shift. They differ in the gas, so a step to another member can include a change of atom.", "r²SCAN": 0.08, "HSE06": 0.09, "PBEsol": 0.02}], "agreement": {"margin": 0.1, "all methods": {"on_each_member's_sign": {"agree": 1, "disagree": 0, "too_close_to_tell": 1}, "on_each_pair's_order": {"agree": 0, "disagree": 0, "too_close_to_tell": 1}}, "HSE06 against r²SCAN": {"on_each_member's_sign": {"agree": 1, "disagree": 0, "too_close_to_tell": 1}, "on_each_pair's_order": {"agree": 0, "disagree": 0, "too_close_to_tell": 1}, "mean_difference": 0.0, "mean_absolute_difference_as_percent_of_the_mean_size": 9.1, "mean_absolute_difference_in_changes_between_members_as_percent_of_their_mean_size": null}, "PBEsol against r²SCAN": {"on_each_member's_sign": {"agree": 1, "disagree": 0, "too_close_to_tell": 1}, "on_each_pair's_order": {"agree": 0, "disagree": 0, "too_close_to_tell": 1}, "mean_difference": -0.045, "mean_absolute_difference_as_percent_of_the_mean_size": 40.9, "mean_absolute_difference_in_changes_between_members_as_percent_of_their_mean_size": null}}}, {"quantity": "shift from free Pt(MeCp)Me3's C bonded to 3 C and Pt, in eV", "methods_and_checks": ["Plane-wave PAW DFT in VASP 6.6.1, as the difference of total energies with and without a core hole, corrected on a surface for the hole's periodic images. Each functional takes the same structure, which r²SCAN+rVV10 in our DFT code relaxed, mostly from a learned potential's proposal. Each element's binding energies are tied to one measured line, so the functionals' agreement on their size shows little, and it's their changes between members that test them. The runs have a frozen core, and on our test molecules r²SCAN's 2p shifts of Al, Si, P and S were on average 6 to 7% larger than all-electron PySCF's, by up to 0.6 eV, and some metals' were off by as large a share or more. A small shift whose initial- and final-state parts nearly cancel can be off by a larger one. A member with unlike atoms of an element gives the sort that its note names. Unless the quantity names an element, that atom can be of another element from one member to the next, as the one that binds comes first. Outside metals each face has its own zero, its vacuum level, so a change of binding energy between faces includes that of their potentials, and spectra wouldn't show it as it stands. Members can differ in their site and coverage, and their own records have the known errors."], "members": [{"member": "bare α-Al₂O₃(0001)", "note": "1s of C in Pt(MeCp)Me3, bonded to 3 C and Pt; counted from free Pt(MeCp)Me3's C bonded to 3 C and Pt; its sort is unchecked against measurements", "r²SCAN": 0.08, "HSE06": 0.1, "PBEsol": 0.02}, {"member": "bare monoclinic HfO₂(-111)", "note": "1s of C in Pt(MeCp)Me3, bonded to 3 C and Pt; counted from free Pt(MeCp)Me3's C bonded to 3 C and Pt; its sort is unchecked against measurements", "r²SCAN": -0.04, "HSE06": -0.02, "PBEsol": -0.09}], "agreement": {"margin": 0.1, "all methods": {"on_each_member's_sign": {"agree": 0, "disagree": 0, "too_close_to_tell": 2}, "on_each_pair's_order": {"agree": 1, "disagree": 0}}, "HSE06 against r²SCAN": {"on_each_member's_sign": {"agree": 0, "disagree": 0, "too_close_to_tell": 2}, "on_each_pair's_order": {"agree": 1, "disagree": 0}, "mean_difference": 0.02, "mean_absolute_difference_as_percent_of_the_mean_size": null, "mean_absolute_difference_in_changes_between_members_as_percent_of_their_mean_size": 0.0}, "PBEsol against r²SCAN": {"on_each_member's_sign": {"agree": 0, "disagree": 0, "too_close_to_tell": 2}, "on_each_pair's_order": {"agree": 1, "disagree": 0}, "mean_difference": -0.055, "mean_absolute_difference_as_percent_of_the_mean_size": null, "mean_absolute_difference_in_changes_between_members_as_percent_of_their_mean_size": 8.3}}}, {"quantity": "shift from free Pt(MeCp)Me3's C bonded to 3 H and Pt, in eV", "methods_and_checks": ["Plane-wave PAW DFT in VASP 6.6.1, as the difference of total energies with and without a core hole, corrected on a surface for the hole's periodic images. Each functional takes the same structure, which r²SCAN+rVV10 in our DFT code relaxed, mostly from a learned potential's proposal. Each element's binding energies are tied to one measured line, so the functionals' agreement on their size shows little, and it's their changes between members that test them. The runs have a frozen core, and on our test molecules r²SCAN's 2p shifts of Al, Si, P and S were on average 6 to 7% larger than all-electron PySCF's, by up to 0.6 eV, and some metals' were off by as large a share or more. A small shift whose initial- and final-state parts nearly cancel can be off by a larger one. A member with unlike atoms of an element gives the sort that its note names. Unless the quantity names an element, that atom can be of another element from one member to the next, as the one that binds comes first. Outside metals each face has its own zero, its vacuum level, so a change of binding energy between faces includes that of their potentials, and spectra wouldn't show it as it stands. Members can differ in their site and coverage, and their own records have the known errors."], "members": [{"member": "bare α-Al₂O₃(0001)", "note": "1s of C in Pt(MeCp)Me3, bonded to 3 H and Pt; counted from free Pt(MeCp)Me3's C bonded to 3 H and Pt; its sort is unchecked against measurements", "r²SCAN": 0.14, "HSE06": 0.14, "PBEsol": 0.09}, {"member": "bare monoclinic HfO₂(-111)", "note": "1s of C in Pt(MeCp)Me3, bonded to 3 H and Pt, and to Hf of the surface; counted from free Pt(MeCp)Me3's C bonded to 3 H and Pt; its sort is unchecked against measurements", "r²SCAN": 0.13, "HSE06": 0.15, "PBEsol": 0.06}], "agreement": {"margin": 0.1, "all methods": {"on_each_member's_sign": {"agree": 0, "disagree": 0, "too_close_to_tell": 2}, "on_each_pair's_order": {"agree": 0, "disagree": 0, "too_close_to_tell": 1}}, "HSE06 against r²SCAN": {"on_each_member's_sign": {"agree": 2, "disagree": 0}, "on_each_pair's_order": {"agree": 0, "disagree": 0, "too_close_to_tell": 1}, "mean_difference": 0.01, "mean_absolute_difference_as_percent_of_the_mean_size": 7.4, "mean_absolute_difference_in_changes_between_members_as_percent_of_their_mean_size": null}, "PBEsol against r²SCAN": {"on_each_member's_sign": {"agree": 0, "disagree": 0, "too_close_to_tell": 2}, "on_each_pair's_order": {"agree": 0, "disagree": 0, "too_close_to_tell": 1}, "mean_difference": -0.06, "mean_absolute_difference_as_percent_of_the_mean_size": 44.4, "mean_absolute_difference_in_changes_between_members_as_percent_of_their_mean_size": null}}}, {"quantity": "shift from free Pt(MeCp)Me3's C bonded to 3 H and C, in eV", "methods_and_checks": ["Plane-wave PAW DFT in VASP 6.6.1, as the difference of total energies with and without a core hole, corrected on a surface for the hole's periodic images. Each functional takes the same structure, which r²SCAN+rVV10 in our DFT code relaxed, mostly from a learned potential's proposal. Each element's binding energies are tied to one measured line, so the functionals' agreement on their size shows little, and it's their changes between members that test them. The runs have a frozen core, and on our test molecules r²SCAN's 2p shifts of Al, Si, P and S were on average 6 to 7% larger than all-electron PySCF's, by up to 0.6 eV, and some metals' were off by as large a share or more. A small shift whose initial- and final-state parts nearly cancel can be off by a larger one. A member with unlike atoms of an element gives the sort that its note names. Unless the quantity names an element, that atom can be of another element from one member to the next, as the one that binds comes first. Outside metals each face has its own zero, its vacuum level, so a change of binding energy between faces includes that of their potentials, and spectra wouldn't show it as it stands. Members can differ in their site and coverage, and their own records have the known errors."], "members": [{"member": "bare α-Al₂O₃(0001)", "note": "1s of C in Pt(MeCp)Me3, bonded to 3 H and C; counted from free Pt(MeCp)Me3's C bonded to 3 H and C; its sort is unchecked against measurements", "r²SCAN": -0.67, "HSE06": -0.67, "PBEsol": -0.71}, {"member": "bare monoclinic HfO₂(-111)", "note": "1s of C in Pt(MeCp)Me3, bonded to 3 H and C; counted from free Pt(MeCp)Me3's C bonded to 3 H and C; its sort is unchecked against measurements", "r²SCAN": -0.47, "HSE06": -0.46, "PBEsol": -0.51}], "agreement": {"margin": 0.1, "all methods": {"on_each_member's_sign": {"agree": 2, "disagree": 0}, "on_each_pair's_order": {"agree": 1, "disagree": 0}}, "HSE06 against r²SCAN": {"on_each_member's_sign": {"agree": 2, "disagree": 0}, "on_each_pair's_order": {"agree": 1, "disagree": 0}, "mean_difference": 0.005, "mean_absolute_difference_as_percent_of_the_mean_size": 0.9, "mean_absolute_difference_in_changes_between_members_as_percent_of_their_mean_size": 5.0}, "PBEsol against r²SCAN": {"on_each_member's_sign": {"agree": 2, "disagree": 0}, "on_each_pair's_order": {"agree": 1, "disagree": 0}, "mean_difference": -0.04, "mean_absolute_difference_as_percent_of_the_mean_size": 7.0, "mean_absolute_difference_in_changes_between_members_as_percent_of_their_mean_size": 0.0}}}, {"quantity": "shift from the substrate's own line, of a surface atom that the species has changed, in eV", "methods_and_checks": ["Plane-wave PAW DFT in VASP 6.6.1, as the difference of total energies with and without a core hole, corrected on a surface for the hole's periodic images. Each functional takes the same structure, which r²SCAN+rVV10 in our DFT code relaxed, mostly from a learned potential's proposal. Each element's binding energies are tied to one measured line, so the functionals' agreement on their size shows little, and it's their changes between members that test them. The runs have a frozen core, and on our test molecules r²SCAN's 2p shifts of Al, Si, P and S were on average 6 to 7% larger than all-electron PySCF's, by up to 0.6 eV, and some metals' were off by as large a share or more. A small shift whose initial- and final-state parts nearly cancel can be off by a larger one. A member with unlike atoms of an element gives the sort that its note names. Unless the quantity names an element, that atom can be of another element from one member to the next, as the one that binds comes first. Outside metals each face has its own zero, its vacuum level, so a change of binding energy between faces includes that of their potentials, and spectra wouldn't show it as it stands. Members can differ in their site and coverage, and their own records have the known errors."], "members": [{"member": "bare α-Al₂O₃(0001)", "note": "2p3/2 of surface Al bonded to 3 O, and to C of the species; its sort is unchecked against measurements", "r²SCAN": -0.55, "HSE06": -0.47, "PBEsol": -0.43}, {"member": "bare monoclinic HfO₂(-111)", "note": "4f7/2 of surface Hf bonded to 6 O, and to C of the species; its sort is unchecked against measurements", "r²SCAN": 0.08, "HSE06": 0.12, "PBEsol": 0.06}], "agreement": {"margin": 0.1, "all methods": {"on_each_member's_sign": {"agree": 1, "disagree": 0, "too_close_to_tell": 1}, "on_each_pair's_order": {"agree": 1, "disagree": 0}}, "HSE06 against r²SCAN": {"on_each_member's_sign": {"agree": 1, "disagree": 0, "too_close_to_tell": 1}, "on_each_pair's_order": {"agree": 1, "disagree": 0}, "mean_difference": 0.06, "mean_absolute_difference_as_percent_of_the_mean_size": 19.0, "mean_absolute_difference_in_changes_between_members_as_percent_of_their_mean_size": 6.3}, "PBEsol against r²SCAN": {"on_each_member's_sign": {"agree": 1, "disagree": 0, "too_close_to_tell": 1}, "on_each_pair's_order": {"agree": 1, "disagree": 0}, "mean_difference": 0.05, "mean_absolute_difference_as_percent_of_the_mean_size": 22.2, "mean_absolute_difference_in_changes_between_members_as_percent_of_their_mean_size": 22.2}}}]}